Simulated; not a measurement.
{"reaction": "[InMe2(SMe)]2 → 2 InMe2(SMe)", "what": "Splitting the dimer of (methanethiolato)dimethylindium, in the gas", "ligands": {"Me": "methyl", "SMe": "methanethiolato"}, "about": "Each species is calculated as one uncharged molecule in vacuum, in its lowest form found, whatever its form in a real solid, liquid or vapour. Molecules are chosen to fill series, and some have never been made.", "series": ["Splitting the dimer of MMe2(SMe), in the gas", "Splitting the dimer of In(SMe)Z2, in the gas", "Splitting the dimer of InMe2Z, in the gas"], "method": {"program": "The DFT code, in Gaussian basis sets, with all electrons and scalar relativity (X2C).", "structures": "Shapes, conformers and spins were searched with the learned potential OrbMol-v2. The lowest few of each spin were then relaxed in PBE0-D3(BJ), which also gave the harmonic vibrations. That used x2c-TZVPPall on C and H, and the energies' basis on other atoms.", "energies": "Single points on those structures, each with a search for lower electronic states, in x2c-TZVPPall (quadruple zeta from K on) with added diffuse functions, and with no counterpoise correction. Open shells are unrestricted, and so is a singlet where that lowers it. Each species has the spin that is lowest in ωB97M-V, which is the main method. ωB97M(2) is a double hybrid.", "CCSD(T)": "On restricted Hartree–Fock orbitals, in x2c-TZVPPall, plus MP2's change on going to x2c-QZVPPall with added diffuse functions. Hf to Hg instead have cc-pwCVTZ-PP and cc-pwCVQZ-PP, with core potentials. The valence is correlated, with any shells just under it, and the rest is frozen. It isn't extrapolated to a complete basis.", "thermal_terms": "An ideal gas at 1 bar, of rigid rotors with PBE0-D3(BJ)'s unscaled harmonic vibrations. The entropy of modes under about 100 cm⁻¹ is damped by Grimme's formula. Only one conformer counts, so entropies and free energies of floppy molecules are rough. All the methods share these terms, and the spin–orbit shift.", "charges_and_bond_orders": "Intrinsic charges and spin populations come from the DFT code's own form of intrinsic atomic orbitals, and bond orders are Wiberg–Mayer indices in similar orbitals.", "spin_orbit_coupling": "Its shift is that of self-consistent two-component PBE0, in a triple-zeta basis with spin–orbit core potentials on heavy atoms. A light degenerate radical has its first-order lowering instead, and a free F, Cl or Br atom has its hydride's shift plus that lowering (an atom's from the DFT code's built-in PBE atom)."}, "check_against_measurements": "This reaction counts as unchecked, as the check had too few cases like it. On 20 measured enthalpies of splitting dimers (halides of Li, Na, K, Al, Ga, In, Sn and Fe, and Al2Me6), ωB97M-V is off by a mean of 5 kJ/mol (3.1%), and passes the marks that were set beforehand.", "check_of_the_search": "Of 139 random reactions that were searched again, with 2.5 times the effort and other random starts, 0 of 263 species and 2 of 32 saddles came out over 4 kJ/mol lower. The largest fall in a barrier was 41 kJ/mol (13%). The reaction enthalpies moved by a mean of 0.1 kJ/mol (0.04%). That leaves out 1 whose repeat hadn't ended.", "products_less_reactants": {"enthalpy_at_298_K_kJ_per_mol": {"ωB97M-V": 158.1, "PBE0-D3(BJ)": 159.8, "r²SCAN-D4": 158.6, "ωB97M(2)": 161.7, "CCSD(T)": 160.6}, "agreement": "The 5 values agree on its sign. They span 4 kJ/mol, or 2% of ωB97M-V's.", "its_parts_kJ_per_mol": {"ωB97M-V electronic energy": 164.4, "spin–orbit shift": -0.4, "PBE0-D3(BJ) zero-point energy": -6.6, "heating to 298 K": 0.6}, "PBE0-D3(BJ)_entropy_at_298_K_J_per_mol_K": 214, "ωB97M-V_Gibbs_energy_at_1_bar_kJ_per_mol": {"298 K": 94, "500 K": 52, "700 K": 11}, "D3(BJ)_dispersion's_part_of_PBE0's_value_kJ_per_mol": 31.4}, "ceilings_on_the_rate": {"method": "A rough ceiling, as no path was searched: the equilibrium constant, times the rate at which the two products would rejoin if every collision of hard spheres 5 Å across did so, and at most kT/h. A barrier to rejoining, a change of spin or the need to line up makes the real rate lower, perhaps by powers of ten. It's the forward rate alone, in the high-pressure limit, so a small molecule at a reactor's pressure can be far slower, and a surface far faster. The rates aren't checked against measurements, and an error of 10 kJ/mol changes one 8-fold at 300 °C. The methods share their entropies, whose error can be tenfold too, and isn't in the spread.", "200 °C": {"log10_of_the_rate_per_s": {"ωB97M-V": 2.9, "PBE0-D3(BJ)": 2.8, "r²SCAN-D4": 2.9, "ωB97M(2)": 2.6, "CCSD(T)": 2.7}, "spread_across_methods_in_powers_of_ten": 0.4, "in_ωB97M-V": {"set_by": "the products' parting", "ΔH_kJ_per_mol": 155, "log10_of_the_prefactor_of_exp(−ΔH/RT)_per_s": 20.1}}, "300 °C": {"log10_of_the_rate_per_s": {"ωB97M-V": 5.9, "PBE0-D3(BJ)": 5.7, "r²SCAN-D4": 5.8, "ωB97M(2)": 5.6, "CCSD(T)": 5.7}, "spread_across_methods_in_powers_of_ten": 0.3, "in_ωB97M-V": {"set_by": "the products' parting", "ΔH_kJ_per_mol": 154, "log10_of_the_prefactor_of_exp(−ΔH/RT)_per_s": 19.9}}, "400 °C": {"log10_of_the_rate_per_s": {"ωB97M-V": 7.9, "PBE0-D3(BJ)": 7.8, "r²SCAN-D4": 7.9, "ωB97M(2)": 7.6, "CCSD(T)": 7.7}, "spread_across_methods_in_powers_of_ten": 0.3, "in_ωB97M-V": {"set_by": "the products' parting", "ΔH_kJ_per_mol": 152, "log10_of_the_prefactor_of_exp(−ΔH/RT)_per_s": 19.7}}}, "species": [{"species": "[InMe2(SMe)]2", "name": "(methanethiolato)dimethylindium dimer", "formula": "C6H18In2S2", "spin": "singlet", "starts_relaxed": {"by the learned potential": 64, "by DFT, until clearly higher": 4}, "in_PBE0-D3(BJ)": {"bonds_to_the_centre": [{"ligand": "Me", "count": 4, "distances_Å": {"In–C": 2.152}, "bond_order": 0.86, "relaxed_force_constant_N_per_m": 192, "ligand's_intrinsic_charge_e": -0.31}, {"ligand": "SMe", "count": 1, "binds": "bridging", "distances_Å": {"In–S": [2.595, 2.596]}, "sum_of_those_bonds'_orders": 1.17, "ligand's_intrinsic_charge_e": -0.18}, {"ligand": "SMe", "count": 1, "binds": "bridging", "distances_Å": {"In–S": [2.607, 2.607]}, "sum_of_those_bonds'_orders": 1.15, "ligand's_intrinsic_charge_e": -0.18}], "angles_degrees": {"C–In–C": [134], "C–In–S": [105, 106, 107], "S–In–S": [91]}, "distance_between_the_centres_Å": 3.583, "bond_order_between_the_centres": 0.05, "centre's_charge_e": {"intrinsic": 0.79, "Bader": 1.26}, "dipole_moment_D": 0.42, "highest_filled_level_eV": -6.83, "orbital_gap_eV": 6.3, "zero_point_energy_kJ_per_mol": 581.6, "entropy_at_298_K_J_per_mol_K": 639, "strongest_harmonic_infrared_bands_[cm⁻¹,km/mol]": [[250, 120], [526, 58], [726, 268], [3058, 61], [3151, 65]], "atoms_Å": "In 0.000 0.000 0.000; C 2.058 -0.292 -0.559; H 2.714 0.225 0.141; H 2.235 0.098 -1.562; H 2.307 -1.353 -0.549; C -1.837 -1.000 -0.515; H -1.874 -1.185 -1.589; H -1.915 -1.955 0.004; H -2.692 -0.381 -0.241; C 1.248 3.196 -0.207; S -0.445 2.538 -0.311; H 1.765 2.986 -1.141; H 1.804 2.749 0.616; H 1.199 4.273 -0.058; In -1.142 2.597 2.188; C 0.146 4.057 3.106; H 1.180 3.712 3.088; H -0.146 4.222 4.143; H 0.082 5.006 2.572; C -3.268 2.253 2.227; H -3.572 1.825 3.183; H -3.802 3.192 2.083; H -3.555 1.567 1.430; C -1.516 -0.754 3.039; S -0.071 0.255 2.594; H -2.355 -0.569 2.372; H -1.808 -0.516 4.060; H -1.238 -1.805 2.987"}}, {"species": "InMe2(SMe)", "name": "(methanethiolato)dimethylindium", "formula": "C3H9InS", "spin": "singlet", "starts_relaxed": {"by the learned potential": 24, "by DFT, until clearly higher": 1}, "in_PBE0-D3(BJ)": {"bonds_to_the_centre": [{"ligand": "Me", "count": 2, "distances_Å": {"In–C": 2.151}, "bond_order": 0.85, "relaxed_force_constant_N_per_m": 191, "ligand's_intrinsic_charge_e": -0.31}, {"ligand": "SMe", "count": 1, "distances_Å": {"In–S": 2.401}, "bond_order": 1.01, "relaxed_force_constant_N_per_m": 168, "ligand's_intrinsic_charge_e": -0.28}], "angles_degrees": {"C–In–C": [131], "C–In–S": [114, 115]}, "centre's_charge_e": {"intrinsic": 0.88, "Bader": 1.23}, "dipole_moment_D": 2.19, "highest_filled_level_eV": -6.49, "orbital_gap_eV": 5.56, "zero_point_energy_kJ_per_mol": 287.5, "entropy_at_298_K_J_per_mol_K": 427, "strongest_harmonic_infrared_bands_[cm⁻¹,km/mol]": [[340, 39], [525, 37], [713, 32], [741, 78], [3061, 53]], "atoms_Å": "In 0.000 0.000 0.000; C 1.341 -1.181 -1.198; H 0.912 -2.173 -1.352; H 2.314 -1.287 -0.721; H 1.469 -0.714 -2.175; C 0.193 0.791 1.987; H 1.232 0.790 2.315; H -0.393 0.179 2.674; H -0.196 1.808 2.019; C -1.892 -0.316 -2.695; S -2.085 0.503 -1.081; H -1.072 0.116 -3.266; H -2.817 -0.162 -3.248; H -1.730 -1.387 -2.584"}}], "notes_on_the_results": {"remarks": ["The dimer is bridged by 2 SMe."]}, "run_times": ["search over shapes, conformers and spins, with the learned potential OrbMol-v2, 2 runs (14 to 28 atoms): 85 to 560 s each on 4 vCPUs (AMD EPYC).", "PBE0-D3(BJ) relaxations and vibrations, in the DFT code (28 atoms): 697 s on 16 vCPUs (AMD EPYC).", "single points in four functionals, with PBE0's charges and bond orders, in the DFT code (28 atoms): 156 s on 16 vCPUs (AMD EPYC).", "PBE0-D3(BJ) relaxations and vibrations, in the DFT code (14 atoms): 112 s on 8 vCPUs (AMD EPYC).", "single points in four functionals, with PBE0's charges and bond orders, in the DFT code (14 atoms): 81 s on 8 vCPUs (AMD EPYC).", "PBE0 single points without and with spin–orbit coupling, in the DFT code (28 atoms): 47 s on 8 vCPUs (AMD EPYC).", "CCSD(T) in a triple-zeta basis, and MP2 in a quadruple-zeta one, in the DFT code (28 atoms): 63 s on one H200.", "PBE0 single points without and with spin–orbit coupling, in the DFT code (14 atoms): 14 s on 4 vCPUs (AMD EPYC).", "CCSD(T) in a triple-zeta basis, and MP2 in a quadruple-zeta one, in the DFT code (14 atoms): 67 s on 16 vCPUs (Intel Xeon)."]}